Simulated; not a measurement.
{"formula": "Ti3AlC2", "space_group": "P6_3/mmc", "property": "relaxed structure and ground state", "method": {"name": "HSEsol", "program": "dft", "in_general": "The crystal is relaxed with density functional theory in a plane-wave PAW code, using HSEsol, a hybrid of PBEsol with a quarter of exact exchange at short range, with spin. DFT starts from a learned potential's guess (PET-MAD or PET-OMat) where that lies near the starting structure, and from the starting structure too where the guess goes far. A few collinear magnetic orders are tried wherever a moment survives, and the relaxation keeps the starting symmetry unless such an order lowers it. All this is at 0 K, for perfectly ordered crystals, without zero-point energy, spin–orbit coupling, a Hubbard U or long-range dispersion forces. Here r²SCAN relaxes each crystal first and searches its magnetic orders. HSEsol then relaxes it again on a coarser k-mesh, and its energy is corrected to the usual mesh by the change that r²SCAN shows between the two. In HSE06, where we tested it, that leaves an error of about 2 meV per atom in an insulator, and up to 20 in a metal. Where both functionals give a crystal no moments and a gap of over 0.15 eV, and r²SCAN shows that the coarser mesh displaces its structure, that is corrected in the same way.", "caveats": ["HSEsol keeps HSE06's screening length, which HSE06's authors chose partly by its agreement with 13 solids' measured band gaps."]}, "notes": ["HSEsol began from r²SCAN's result, and ran on a coarser k-mesh. Its energy is corrected to the usual mesh by the change that r²SCAN shows between the two, which in a metal leaves it uncertain by 5 to 20 meV per atom."], "structure": {"cell": {"a": 3.037, "c": 18.418}, "sites": [["Ti", "2a", 0, 0, 0], ["Ti", "4f", "1/3", "2/3", 0.1271], ["Al", "2b", 0, 0, 0.25], ["C", "4f", "1/3", "2/3", 0.5694]], "relaxed_in": "HSEsol", "starting_structure": "a calculated one from the Materials Project", "before_relaxation": {"space_group": "P6_3/mmc", "cell": {"a": 3.072, "c": 18.624}, "sites": [["Ti", "2a", 0, 0, 0], ["Ti", "4f", "1/3", "2/3", 0.1274], ["Al", "2b", 0, 0, 0.25], ["C", "4f", "1/3", "2/3", 0.5695]]}}, "values": {"volume_Å3_per_atom": 12.26, "density_g_per_cm3": 4.39, "formation_energy_eV_per_atom": -0.945, "band_gap_eV": 0.0, "magnetic_order": "none"}, "notes_on_the_results": {"notes": ["Relaxed Ti₃AlC₂: space group P6_3/mmc, 12 atoms in the primitive cell, 12.26 Å³ per atom, 4.39 g/cm³", "Neighbours: Ti1 has 6 C at 2.17 Å and 12 Ti (6 at 2.92 and 6 at 3.04 Å) [TiC₆ octahedron]. Ti2 has 3 C at 2.05 Å, 3 Al at 2.86 Å and 9 Ti (3 at 2.92 and 6 at 3.04 Å). Al has 6 Ti at 2.86 Å and 6 Al at 3.04 Å [anticuboctahedron]. C has 6 Ti (3 at 2.05 and 3 at 2.17 Å) [CTi₆ octahedron, angles 88 to 96°].", "Formation energy: −0.945 eV per atom, from ω-Ti (space group P6/mmm, ferrimagnetic in the lowest state that our search found in HSEsol, unlike the real metal; HSEsol puts this form 27 meV per atom lower than hcp Ti), fcc Al (space group Fm-3m) and graphite (space group P6_3/mmc).", "Magnetism: no moments. No lower state with moments came from a search in r²SCAN, or from a start with high spins in HSEsol.", "r²SCAN had relaxed the crystal to 12.67 Å³ per atom.", "Band gap (HSEsol): none, so it is a metal."]}, "run_times": {"this_calculation": ["r²SCAN single point, 7 runs (12 atoms): from 3 s (128 k-points) to 47 s (128 k-points, spin-polarised) on 4 vCPUs, summing to 1.8 min.", "r²SCAN relaxation (12 atoms, 288 k-points, 6 steps): 18 s on 16 vCPUs (Intel Xeon).", "HSEsol single point, 3 runs (12 atoms, 128 k-points): from 32 s to 3.1 min (spin-polarised) on 16 vCPUs (AMD EPYC), summing to 4.5 min.", "HSEsol relaxation (12 atoms, 128 k-points, 6 steps): 5.3 min on 16 vCPUs (Intel Xeon).", "Together these used 2.8 vCPU-hours."]}}